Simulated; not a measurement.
{"formula": "Ca6N2Te3", "space_group": "I4/mmm", "property": "effective masses", "method": {"name": "r²SCAN+rVV10 without spin–orbit coupling or phonons, as the bare bands' conductivity masses, averaged over each edge's carriers at 300 K", "program": "The DFT code and BoltzTraP2 26.3.1", "known_error": "In our tests against HSE06 with spin–orbit coupling, r²SCAN's mean masses were 8% off for the electrons of 12 semiconductors and 13% off for the holes of nine, which were mostly too light."}, "notes": ["A carrier's mass is the harmonic mean over directions.", "The distance to the next band is the least at one k-point, among the states within 0.1 eV of the edge.", "Spin–orbit coupling on its heavy atoms can change the masses markedly.", "Spin–orbit coupling splits a degenerate valence top, and can make the holes' density-of-states mass lighter.", "The remaining notes are on the crystal's structure and ground state.", "The gap in r²SCAN+rVV10 is typically 20 to 30% too narrow, by our tests."], "structure": {"cell": {"a": 4.718, "c": 25.267}, "sites": [["Ca", "4e", 0, 0, 0.3098], ["Ca", "8g", 0, 0.5, 0.086], ["N", "4e", 0, 0, 0.3971], ["Te", "2a", 0, 0, 0], ["Te", "4e", 0, 0, 0.1815]], "relaxed_in": "r²SCAN+rVV10", "starting_structure": "a calculated one from the Alexandria database"}, "values": {"electron_mass_mₑ": 0.75, "electron_masses_by_direction_mₑ": {"in the ab plane": 0.71, "along c": 0.86}, "electron_density_of_states_mass_mₑ": 0.84, "effective_density_of_conduction_states_at_300_K_per_cm3": 1.9e+19, "conduction_bottom_at": "Γ", "distance_to_the_next_conduction_band_eV": 0.0, "hole_mass_mₑ": 1.0, "hole_masses_by_direction_mₑ": {"in the ab plane": 0.74, "along c": 6.1}, "hole_density_of_states_mass_mₑ": 2.4, "effective_density_of_valence_states_at_300_K_per_cm3": 9.6e+19, "valence_top_at": "Γ", "distance_to_the_next_valence_band_eV": 0.0}, "ground_state": {"method": "r²SCAN+rVV10", "program": "dft", "energy_above_hull_meV_per_atom": 58, "magnetic_order": "none"}, "notes_on_the_results": {"notes": ["Two bands meet at the valence top, to within 5 meV.", "The remaining notes are on the crystal's structure and ground state.", "The crystal lies 58 meV per atom above another structure of this formula, one from the Materials Project in space group R-3c."]}, "run_times": {"this_property": ["r²SCAN+rVV10 single point with band energies (11 atoms, 49 k-points, bands at 30 k-points): 12 s on 4 vCPUs (AMD EPYC).", "r²SCAN+rVV10 single point with band energies, 5 runs (11 atoms, 49 k-points): from 9 s (bands at 126 k-points) to 21 s (bands at 320 k-points) on 16 vCPUs (AMD EPYC), summing to 79 s.", "BoltzTraP2, band interpolation and Boltzmann transport (11 atoms, 7 bands, 487 irreducible k-points): 13 s on 4 vCPUs (AMD EPYC).", "Together these used 23 vCPU-minutes."]}}